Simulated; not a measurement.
{"formula": "Na2Al2SnO6", "space_group": "P-31m", "property": "relaxed structure and formation energy", "method": {"name": "r²SCAN", "program": "dft", "known_error": "On oxides and halides in our tests, it missed measured formation enthalpies by 0.07 eV per atom and volumes by 1% on average. Its competing phases and elements may have used any of our builds. Put on one zero, their energies agreed within 0.13 meV per atom in nine of ten, but about one magnetic run in fifty ended in another state."}, "notes": ["A learned potential took the relaxation's first steps, and DFT finished it. No distortion of lower symmetry was looked for, except any that an order of spins or orbitals brings, so the crystal may be unstable against one.", "The values with spin–orbit coupling rest on a further run, with no atom moved. All the others leave it out.", "The hull is built from a list of measured and predicted phases of these elements, in the same method. Most of those were relaxed by a learned potential and then loosely by DFT, which in a few left the potential's cell as it was.", "The formation energy is relative to bcc Na, fcc Al, grey Sn and O₂ molecules.", "Our list of phases has no other structure of this formula, so none was compared.", "The gap in r²SCAN is typically 20 to 30% too narrow, by our tests."], "structure": {"cell": {"a": 5.076, "c": 5.594}, "sites": [["Na", "2c", "1/3", "2/3", 0], ["Al", "2d", "1/3", "2/3", 0.5], ["Sn", "1b", 0, 0, 0.5], ["O", "6k", 0.3549, 0, 0.3172]], "relaxed_in": "r²SCAN", "before_relaxation": {"source": "a calculated one from the Alexandria database", "space_group": "P-31m", "cell": {"a": 5.14, "c": 5.682}, "sites": [["Na", "2c", "1/3", "2/3", 0], ["Al", "2d", "1/3", "2/3", 0.5], ["Sn", "1b", 0, 0, 0.5], ["O", "6k", 0.3558, 0, 0.3178]]}}, "values": {"formation_energy_eV_per_atom": -2.499, "energy_above_hull_meV_per_atom": 57, "cohesive_energy_eV_per_atom": 5.19, "band_gap_eV": 4.6, "gap_is_direct": false, "least_direct_gap_eV": 4.81, "density_g_per_cm3": 4.19, "volume_Å3_per_atom": 11.35, "magnetic_order": "none", "formation_energy_with_spin_orbit_eV_per_atom": -2.497, "band_gap_with_spin_orbit_eV": 4.6, "least_direct_gap_with_spin_orbit_eV": 4.79, "dimensions_of_bonding": 3, "is_polar": false, "nearest_neighbours_Å": {"Al–O": 1.93, "Sn–O": 2.07, "Na–O": 2.42}, "neighbours": {"Na": "6 O at 2.42 Å", "Al": "6 O at 1.93 Å [AlO₆ octahedron, angles 81 to 95°]", "Sn": "6 O at 2.07 Å [SnO₆ octahedron, angles 82 to 98°]", "O": "2 Al at 1.93 Å, 1 Sn at 2.07 Å and 2 Na at 2.42 Å"}, "shortest_distances_of_other_pairs_Å": {"Na–Al": 2.8, "Na–Na": 2.93, "Al–Al": 2.93, "Al–Sn": 2.93}, "lowest_mixture_of_other_formulas": [{"formula": "NaAlO2", "space_group": "Pna2_1", "share_of_atoms": 0.727, "formation_energy_eV_per_atom": -2.814, "structure_is_from": "the Materials Project"}, {"formula": "SnO2", "space_group": "P4_2/mnm", "share_of_atoms": 0.273, "formation_energy_eV_per_atom": -1.869, "structure_is_from": "the Materials Project"}], "energy_above_that_mixture_meV_per_atom": 57}, "notes_on_the_results": {"notes": ["Through its 6 O, Na shares faces with 2 Al, edges with 3 Na, and corners with 6 Al and 6 Sn. Through its 6 O, Al shares faces with 2 Na, edges with 3 Al and 3 Sn, and corners with 6 Na. Through its 6 O, Sn shares edges with 6 Al, and corners with 12 Na.", "No moments survive from a start with parallel spins.", "The band gap is indirect, from M to Γ. The least direct gap lies at Γ."]}, "run_times": {"relaxation_and_ground_state": ["The learned potential PET-MAD, first guess at the structure, which DFT may not use (11 atoms): 10 s on 4 vCPUs (AMD EPYC).", "r²SCAN single point, 3 runs (11 atoms): from 7 s (4×4×4 k-mesh) to 13 s (81 k-points, spin-polarised) on 4 vCPUs, summing to 28 s.", "r²SCAN relaxation (11 atoms, 81 k-points, 6 steps): 11 s on 4 vCPUs (Intel Xeon).", "r²SCAN single point with band energies, 2 runs (11 atoms, 81 k-points): 9 s (bands at 9 k-points) and 14 s (bands at 65 k-points) on 4 vCPUs (Intel Xeon).", "r²SCAN+SOC single point with band energies (11 atoms, 4×4×4 k-mesh, bands at 10 k-points): 14 s on 4 vCPUs (Intel Xeon).", "Together these used 5.7 vCPU-minutes."]}}